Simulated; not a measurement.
{"formula": "SrCa2IrO6", "space_group": "P2_1/c", "property": "electric field gradients and quadrupole couplings", "method": {"name": "r²SCAN", "program": "dft", "known_error": "These runs use the DFT code's usual PAW data, as the ground state did."}, "notes": ["The gradients are for atoms at rest. Vzz is the tensor's principal value of largest size. A coupling is the size of eQVzz/h, for the isotope's tabulated quadrupole moment Q (Stone, IAEA, INDC(NDS)-0833, 2021). A site's number counts its element's sites in the structure's order.", "Spin–orbit coupling is left out, which can move the gradients at and beside Ir. In our tests it moved some heavy elements' by next to nothing, and Bi's in Bi₂Se₃ by over half.", "The gradients are those of the magnetic state, whose order, uneven filling of the orbitals or slight distortion can give a site a gradient or an asymmetry that the structure's symmetry forbids. Where it makes a site's atoms differ, the largest is given. An NQR line leaves out the hyperfine field of that order, which would split it.", "The gradient at Ir depends on how its open d shell is filled, which spin–orbit coupling, left out here, can change. In our tests on four salts of Fe with nearly degenerate d orbitals, the splittings were mostly 1.6 to 3 times too large.", "The remaining notes are on the crystal's structure and ground state.", "With spin–orbit coupling a gap in r²SCAN is usually too narrow, so it needn't be nearer the real one than the gap without.", "The magnetic orders were compared without spin–orbit coupling, which is strong on Ir, and can change which is lowest.", "r²SCAN can choose the wrong magnetic order, or give one to a crystal that really has none."], "caution": "Some of these results are doubtful; see the notes after them.", "values": {"sites": {"Sr": {"Vzz_1e21_V_per_m2": -9.1, "asymmetry": 0.39, "isotope": "87Sr", "quadrupole_coupling_size_MHz": 67.1, "highest_NQR_line_MHz": 11.1}, "Ca": {"Vzz_1e21_V_per_m2": -3.18, "asymmetry": 0.96, "isotope": "43Ca", "quadrupole_coupling_size_MHz": 3.14, "highest_NQR_line_MHz": 0.606}, "Ir": {"Vzz_1e21_V_per_m2": -6.87, "asymmetry": 0.56, "Vzz_axis": "towards a neighbouring O", "isotope": "191Ir", "quadrupole_coupling_size_MHz": 136, "highest_NQR_line_MHz": 71.2}, "O1": {"Vzz_1e21_V_per_m2": 6.45, "asymmetry": 0.37, "isotope": "17O", "quadrupole_coupling_size_MHz": 4.0, "highest_NQR_line_MHz": 1.17}, "O2": {"Vzz_1e21_V_per_m2": 7.84, "asymmetry": 0.26, "isotope": "17O", "quadrupole_coupling_size_MHz": 4.85, "highest_NQR_line_MHz": 1.44}, "O3": {"Vzz_1e21_V_per_m2": 7.92, "asymmetry": 0.04, "isotope": "17O", "quadrupole_coupling_size_MHz": 4.9, "highest_NQR_line_MHz": 1.47}}}, "structure": {"cell": {"a": 5.574, "b": 6.012, "c": 9.799, "beta": 123.74}, "sites": [["Sr", "2a", 0, 0, 0], ["Ca", "4e", 0.2175, 0.0495, 0.7293], ["Ir", "2d", 0.5, 0, 0.5], ["O", "4e", 0.1735, 0.1617, 0.4637], ["O", "4e", 0.2518, 0.7393, 0.4052], ["O", "4e", 0.4095, 0.0891, 0.2856]], "relaxed_in": "r²SCAN", "starting_structure": "a calculated one from the Alexandria database"}, "ground_state": {"method": "r²SCAN", "program": "dft", "energy_above_hull_meV_per_atom": 72, "magnetic_order": "antiferromagnetic"}, "notes_on_the_results": {"notes": ["By Löwdin's projections in the DFT code, Ir's d orbitals hold 6.50 electrons, and dxy + dx²−y² − (dxz + dyz)/2 − dz² is +0.02, with z along the axis of Vzz. These counts move charge from anions to cations, so they compare only between sites with like neighbours, and to about 0.03 electron. A positive imbalance makes Vzz more positive, but uneven p orbitals, which aren't counted, often outweigh it.", "The gradient at Ir is less sure than the known error says.", "Where the asymmetry is near 1, Vzz's sign and axis say little.", "The remaining notes are on the crystal's structure and ground state.", "The ground state's band edges weren't searched for again with spin–orbit coupling, so its gap with that may be too wide.", "Without a U, the gap in r²SCAN of a compound with moments on an open d shell can be several times too narrow."]}, "run_times": {"this_property": ["r²SCAN single point with electric field gradients (40 atoms, 72 k-points, spin-polarised): 36 s on 16 vCPUs (Intel Xeon).", "r²SCAN single point (40 atoms, 72 k-points, spin-polarised): 73 s on 16 vCPUs (AMD EPYC).", "Together these used 29 vCPU-minutes."]}}